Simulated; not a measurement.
{"formula": "CsCuH2", "space_group": "R-3m", "property": "band gap", "method": {"name": "HSE06, without phonons or spin–orbit coupling, but for the values that name the coupling", "program": "dft", "known_error": "In our tests on 80 compounds of Cu or Ag, HSE06 missed the measured gap by 0.35 eV on average, and was usually too narrow."}, "notes": ["HSE06's band edges were sought on its k-mesh, at points where the ground state's bands lie at or near their edges, and where its own levels pointed to a narrower gap. So a place that symmetry doesn't fix is usually taken from those bands, and is only rough.", "Coordinates of k are in the reciprocal axes of the conventional cell."], "caution": "The crystal's structure or ground state is in some doubt; see the notes after the results.", "values": {"band_gap_eV": 1.25, "gap_type": "indirect", "valence_top_at": "zone-boundary point k = (0, 0.5, 1)", "conduction_bottom_at": "Γ", "least_direct_gap_eV": 1.55, "least_direct_gap_at": "near k = (0.05, 0.15, 0.08)", "band_gap_with_spin_orbit_eV": 1.25}, "structure": {"cell": {"a": 9.325, "c": 17.512}, "sites": [["Cs", "18h", 0.1398, 0.8602, 0.1034], ["Cu", "18h", 0.0948, 0.9052, 0.3049], ["H", "18h", 0.1072, 0.8928, 0.7194], ["H", "18h", 0.1397, 0.8603, 0.3971]], "relaxed_in": "r²SCAN", "starting_structure": "a calculated one from the Alexandria database"}, "ground_state": {"method": "r²SCAN", "program": "dft", "energy_above_hull_meV_per_atom": 81, "band_gap_eV": 0.44, "magnetic_order": "none"}, "notes_on_the_results": {"notes": ["Spin–orbit coupling doesn't change the gap in r²SCAN on this structure, and so is taken not to change HSE06's.", "The remaining notes are on the crystal's structure and ground state.", "The crystal lies 81 meV per atom above another structure of this formula, one from our own calculations in space group C2/c."]}, "run_times": {"this_property": ["HSE06 single point with band energies (24 atoms, 50 k-points, bands at 3 k-points): 2.2 min on 16 vCPUs (Intel Xeon).", "r²SCAN+SOC single point with band energies (24 atoms, 50 k-points, with a search for the band edges over many further k-points): 29 s on 16 vCPUs (Intel Xeon).", "Together these used 43 vCPU-minutes.", "Of these, the runs added for a study of the band edges with spin–orbit coupling (methods run: r²SCAN+SOC) used 7.7 vCPU-minutes.", "A calculation may also rest on runs that weren't added for it."]}}